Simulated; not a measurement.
{"formula": "AgZn2", "space_group": "C2/m", "property": "Bader charges", "method": {"name": "r²SCAN, with Bader's analysis of the density", "program": "our DFT code", "known_error": "In our tests on over 100 crystals, our DFT code's and VASP's mean charges of an element differed by 0.01 e in the median, and by about 0.3 e at most, in perchlorates, where our DFT code's match a calculation with all the electrons."}, "notes": ["A Bader charge is not an oxidation state: in a salt it's usually smaller, and in an alloy it also counts how the atoms share the space.", "Our own script averages the atoms' charges, and gives any maximum of the density on a bond between two like atoms of a non-metal or metalloid to those atoms.", "Electrons between the atoms, as in an electride, count as an atom's unless the density has a maximum there."], "values": {"mean_charges_e": {"Ag": -0.27, "Zn": 0.14}, "mean_basin_volumes_Å3": {"Ag": 17.5, "Zn": 13.9}}, "structure": {"cell": {"a": 10.115, "b": 2.829, "c": 6.537, "beta": 104.28}, "sites": [["Ag", "4i", 0.0287, 0, 0.2974], ["Zn", "4i", 0.3057, 0, 0.3622], ["Zn", "4i", 0.3555, 0, 0.9722]], "relaxed_in": "r²SCAN", "starting_structure": "a calculated one from the Alexandria database"}, "ground_state": {"method": "r²SCAN", "program": "our DFT code", "energy_above_hull_meV_per_atom": 18, "magnetic_order": "none"}, "notes_on_the_results": {"notes": ["The remaining notes are on the crystal's structure and ground state.", "The crystal lies 18 meV per atom above another structure of this formula, one built by analogy with a form of AgBe₂, in space group Fd-3m."]}, "run_times": {"this_property": ["Our DFT code, r²SCAN single point with Bader charges (6 atoms, 960 k-points): 22 s on 4 vCPUs (AMD EPYC)."]}}